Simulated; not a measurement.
{"subject": "A step of wet etching: the Zr–O bond of Zr(OH)₃–OZr(OH)₃, attacked in water by F⁻, with 6 further water molecules", "context": "The cluster is a free molecule that stands for one site of ZrO₂, with no lattice to hold it. A metal starts with at most four neighbours here, fewer than it has in many solids, and so may react far more easily than its film. Its levels include its uptake of water, which is taken to be fast, so they aren't like for like with a nonmetal's. It can take up only the case's own few waters, which it shares with any second metal, so it may still have too few. The etchant is met in ammonium fluoride and buffered HF. Clusters and etchants are crossed systematically, so this needn't be a workable etch, and one step's rate isn't a film's etch rate.", "cluster_smiles": "[OH][Zr]([OH])([OH])[O:2][Zr:1]([OH])([OH])[OH]", "etchant_smiles": "[F-:3]", "numbered_atoms": "1 is the centre, 2 leaves it, and 3 or an atom like it attacks. Protons on N, O, S and halogens are free to move, so the names are of the starting forms.", "total_charge": -1, "method": {"search": "A learned potential (OrbMol-v2), with a correction for the solvent that we fitted to DFT, searched at random for the complexes, intermediates and saddles, with protons passing directly or by way of the other molecules. It kept only paths on which the named etchant breaks the named bond, though a water may bind the centre too, and which leave the cluster's other bonds whole. So an attack by another of the molecules, on another bond or on a capping group may be faster. It also left out structures with a further bridge to a metal, which can be much lower. Most of that search ran on a quicker network that we taught to copy the potential, which then refined the lowest. A second search tried more of the waters on each metal, and other ways of sharing them and their protons, at the minima and saddles of the likelier paths, and a third did so again at those that then seemed to decide the barrier. DFT converged those that seemed clearly lower, and ωB97M-V chose among them. B3LYP-D4 binds each of a metal's ligands about 10 kJ/mol more weakly than ωB97M-V. That, and its liking for H₃O⁺, were then allowed for in choosing those forms, the paths and the side wells. All structures are closed shells, so no path by way of radicals, or of the solid's own electrons and holes, was searched.", "structures_and_vibrations": "B3LYP-D4 in PySCF, in a C-PCM continuum of water with SMD's radii (but at least 2 Å for metals), then converged the lowest candidates, followed each saddle downhill to both its ends by relaxations in short steps, and gave the vibrations, by differences of its forces. Its basis is def2-SVP on H to F, and def2-TZVP on heavier atoms without the main groups' f functions, with diffuse functions on N, chalcogens and halogens. Every structure, vibration and energy here is from DFT or beyond. ", "energies": "Final energies are single points by PySCF, in the def2-TZVPD basis with density fitting, in SMD's continuum of water at 25 °C, with SMD18's radii for Br and I and at least 2 Å for each metal. Elements past Kr have def2's scalar-relativistic core potentials, and there is no other relativity, no spin–orbit coupling and no counterpoise correction. The second continuum is C-PCM, with 1.2 times the van der Waals radii (1.32 Å for H, and at least 2.4 Å for metals) and no surface tensions. The values in a vacuum are on the same structures. There most ions with two or more negative charges don't bind their last electrons, which only the basis holds in. CCSD(T) is a composite estimate of its basis limit in a vacuum, with ωB97M-V's solvation energy added: Hartree–Fock in quadruple zeta, MP2's correlation extrapolated from triple and quadruple zeta (both by PySCF), and Psi4's DLPNO-CCSD(T) less its local MP2 in triple zeta, with its normal cut-offs, but for a tight one on pairs and looser ones on triples. The bases are jun-cc-pV(n+d)Z for H, B to F and Al to Cl, cc-pwCVnZ for the d block, and aug-cc-pwCVnZ less its highest diffuse shell for the heavier p block, with core potentials from Cu on. The d block's outer cores and the heavier p block's d shells are correlated, and other cores are frozen. On 14 small reactions of ours, the local approximation was 0.014 eV (0.6% of their mean size) from canonical CCSD(T) on average, and at most 0.04 eV (3%), and bound every complex a little too weakly.", "charges_and_bond_orders": "Charges, Wiberg's bond orders (both in intrinsic atomic orbitals) and frontier levels are ωB97M-V's in SMD. Atoms are numbered by their lines in that point's own structure, and angles are in degrees.", "free_energies": "A free energy adds to each method's energy the zero-point and thermal terms of a rigid rotor and harmonic oscillator, with Grimme's free-rotor entropy for soft modes, at 1 mol/L. Each state is the lowest arrangement that was found for it, with no symmetry number or entropy of conformers, so values are for one bond. Changes of conformer and of hydrogen bonds, the moves of protons away from an intermediate's centre or within the reactants' and products' complexes, and a metal's uptake of water are all taken to be fast.", "barriers_and_rates": "The barrier is the largest rise in free energy along the path, from the separate reactants, their complex, or any intermediate that is reached before that rise's top. B3LYP-D4, with estimated thermal terms, judges which minima off the path are so reached. But where such a minimum seemed deep enough to raise the barrier, and its way in lay within about 30 kJ/mol of that top, ωB97M-V at 25 °C settles it for all methods. Every method's barrier is along the path that is lowest by ωB97M-V, which needn't be its own lowest. Rates are Eyring's, with no tunnelling or recrossing. The continuum is that of pure water at 25 °C at every temperature, which is a rough stand-in for a hot or concentrated bath, and its own entropy is counted in the energy. Bringing molecules together costs a gas's entropy here, so a barrier from the separate reactants probably grows too fast with temperature, by roughly 15 kJ/mol in 100 K, and these rates give no reliable activation energy."}, "known_errors": "These calculations missed their check against measurements, in every method. On 31 measured rates of molecules in water, ωB97M-V's barriers are 13 kJ/mol (17%) off on average, which is over a hundredfold in rate. It orders 49 of 53 clearly different pairs of molecules' rates rightly, but its differences are about as far off as the measured ones are large. Against 19 etch rates of Si, Ge and their compounds, each taken as one site's barrier, it's 27 kJ/mol (30%) off, and orders only 16 of 21 clear pairs rightly, so it doesn't predict selectivities. Its 22 activation energies are 30 kJ/mol (51%) too low on average. No molecule tested an oxidation, fluoride's attack on Si, or any bond of Si or Ge but Si–O, and nothing tested HfO₂, ZrO₂, a low-k film or any III–V compound but AlN. For metals, ωB97M-V's barriers are 15 kJ/mol (29%) too low on average for eight exchanges on dissolved Al and Ga. Against nine etch rates of metals' oxides they are 44 (54%) too low, and order only 8 of 14 clear pairs rightly. In our own tests, three new searches in place of the one, with an earlier and less thorough way of following them up, moved 102 barriers by 4 kJ/mol (6%) on average, 13 of them by over 10, and by at most 26. Converging and vibrating the structures again in a triple-zeta basis on every atom moved 21 smaller cases' barriers by 1.2 kJ/mol (1.4%) on average, and by at most 4. The forces leave out the grid's response. Adding it, on a finer grid, moved 34 structures' free energies by 0.3 kJ/mol on average (0.4% of a typical barrier), and by at most 3.", "separate_reactants": {"about": "The zero of every level is the cluster alone at 1 mol/L, and the etchant together with its waters at 1 mol/L, each in the continuum. Its metal has taken up no more water there, so the other levels include any that it then binds. The etchant's waters are arranged as in a further search, for forms with fewer hydrogen bonds, whose softer vibrations lower the free energy. ", "cluster": {"centre": "Zr6", "centre's_charge": 1.84, "centre's_neighbours": [{"atoms": "Zr6–O5", "group": "O(Zr), which leaves", "length_ang": 1.965, "bond_order": 0.93, "charge": -0.84, "hydrogen_bonds_accepted": 0}, {"atoms": "Zr6–O7", "group": "OH", "length_ang": 2.01, "bond_order": 0.8, "charge": -0.86, "hydrogen_bonds_accepted": 1, "angle_from_the_leaving_atom": 103}, {"atoms": "Zr6–O8", "group": "OH", "length_ang": 1.994, "bond_order": 0.86, "charge": -0.87, "hydrogen_bonds_accepted": 0, "angle_from_the_leaving_atom": 111}, {"atoms": "Zr6–O9", "group": "OH", "length_ang": 1.986, "bond_order": 0.89, "charge": -0.86, "hydrogen_bonds_accepted": 0, "angle_from_the_leaving_atom": 114}], "highest_filled_eV": -10.892, "lowest_empty_eV": 0.507}, "etchant_with_its_waters": {"molecules": "F⁻ + 6 H₂O", "highest_filled_eV": -11.14, "imaginary_modes_counted_as_real_per_cm": ["4i"]}}, "mechanism": "binding first: the metal takes a new group, beside its waters or in place of one, and the bond breaks afterwards", "lowest_path_found": [{"point": "the reactants' complex", "molecules": "Zr₂H₁₄O₁₁ + F⁻ + 2 H₂O", "free_energy_at_25_C_kJ_per_mol": {"ωB97M-V": -74.2, "PBE0-D3(BJ)": -50.0, "r²SCAN-D4": -73.2, "LC-ωPBE-D3(BJ)": -66.7, "ωB97M-V in C-PCM": -130.8}, "energy_without_thermal_terms_by_ωB97M-V_kJ_per_mol": -177.9, "centre": "Zr6", "centre's_charge": 1.68, "centre's_neighbours": [{"atoms": "Zr6–O5", "group": "O(Zr), which leaves", "length_ang": 1.942, "bond_order": 1.02, "charge": -0.83, "hydrogen_bonds_accepted": 0}, {"atoms": "Zr6–O7", "group": "OH₂", "length_ang": 2.419, "bond_order": 0.23, "charge": -0.72, "hydrogen_bonds_accepted": 0, "angle_from_the_leaving_atom": 174}, {"atoms": "Zr6–O8", "group": "OH", "length_ang": 2.036, "bond_order": 0.79, "charge": -0.9, "hydrogen_bonds_accepted": 0, "angle_from_the_leaving_atom": 102}, {"atoms": "Zr6–O9", "group": "OH", "length_ang": 2.074, "bond_order": 0.68, "charge": -0.87, "hydrogen_bonds_accepted": 1, "angle_from_the_leaving_atom": 98}, {"atoms": "Zr6–O11", "group": "OH₂", "length_ang": 2.337, "bond_order": 0.29, "charge": -0.74, "hydrogen_bonds_accepted": 0, "angle_from_the_leaving_atom": 99}, {"atoms": "Zr6–O16", "group": "OH", "length_ang": 2.097, "bond_order": 0.6, "charge": -0.85, "hydrogen_bonds_accepted": 2, "angle_from_the_leaving_atom": 93}]}, {"point": "saddle 1", "what": "Between the two ends of its descents, Zr6–F10 forms.", "unstable_mode_per_cm": "73i", "that_mode_mostly_changes": ["Zr6–F10"], "free_energy_at_25_C_kJ_per_mol": {"ωB97M-V": -38.9, "PBE0-D3(BJ)": -9.5, "r²SCAN-D4": -37.9, "LC-ωPBE-D3(BJ)": -30.4, "ωB97M-V in C-PCM": -100.8}, "energy_without_thermal_terms_by_ωB97M-V_kJ_per_mol": -148.4, "centre": "Zr6", "centre's_charge": 1.74, "centre's_neighbours": [{"atoms": "Zr6–O5", "group": "OH(Zr), which leaves", "length_ang": 2.153, "bond_order": 0.49, "charge": -0.84, "hydrogen_bonds_accepted": 0}, {"atoms": "Zr6–O7", "group": "OH", "length_ang": 2.034, "bond_order": 0.8, "charge": -0.9, "hydrogen_bonds_accepted": 0, "angle_from_the_leaving_atom": 94}, {"atoms": "Zr6–O8", "group": "OH₂", "length_ang": 2.362, "bond_order": 0.29, "charge": -0.75, "hydrogen_bonds_accepted": 0, "angle_from_the_leaving_atom": 84}, {"atoms": "Zr6–O9", "group": "OH", "length_ang": 2.021, "bond_order": 0.83, "charge": -0.87, "hydrogen_bonds_accepted": 0, "angle_from_the_leaving_atom": 161}, {"atoms": "Zr6–F10", "group": "F", "length_ang": 2.835, "bond_order": 0.12, "charge": -0.72, "hydrogen_bonds_accepted": 2, "angle_from_the_leaving_atom": 84}, {"atoms": "Zr6–O15", "group": "OH₂", "length_ang": 2.333, "bond_order": 0.31, "charge": -0.76, "hydrogen_bonds_accepted": 0, "angle_from_the_leaving_atom": 80}, {"atoms": "Zr6–O16", "group": "OH", "length_ang": 2.054, "bond_order": 0.73, "charge": -0.83, "hydrogen_bonds_accepted": 1, "angle_from_the_leaving_atom": 93}]}, {"point": "intermediate 1", "what": "an intermediate with the bond whole, and a new group other than water on the metal", "molecules": "Zr₂H₁₂O₁₀F⁻ + 3 H₂O", "free_energy_at_25_C_kJ_per_mol": {"ωB97M-V": -109.6, "PBE0-D3(BJ)": -81.5, "r²SCAN-D4": -104.5, "LC-ωPBE-D3(BJ)": -103.9, "ωB97M-V in C-PCM": -174.6}, "energy_without_thermal_terms_by_ωB97M-V_kJ_per_mol": -204.3, "centre": "Zr6", "centre's_charge": 1.76, "centre's_neighbours": [{"atoms": "Zr6–O5", "group": "OH(Zr), which leaves", "length_ang": 2.153, "bond_order": 0.48, "charge": -0.83, "hydrogen_bonds_accepted": 0}, {"atoms": "Zr6–O7", "group": "OH", "length_ang": 2.036, "bond_order": 0.76, "charge": -0.86, "hydrogen_bonds_accepted": 1, "angle_from_the_leaving_atom": 92}, {"atoms": "Zr6–O8", "group": "OH", "length_ang": 2.1, "bond_order": 0.61, "charge": -0.86, "hydrogen_bonds_accepted": 1, "angle_from_the_leaving_atom": 89}, {"atoms": "Zr6–O9", "group": "OH₂", "length_ang": 2.338, "bond_order": 0.29, "charge": -0.75, "hydrogen_bonds_accepted": 0, "angle_from_the_leaving_atom": 82}, {"atoms": "Zr6–F10", "group": "F", "length_ang": 2.022, "bond_order": 0.63, "charge": -0.61, "hydrogen_bonds_accepted": 0, "angle_from_the_leaving_atom": 169}, {"atoms": "Zr6–O16", "group": "OH", "length_ang": 2.039, "bond_order": 0.78, "charge": -0.9, "hydrogen_bonds_accepted": 0, "angle_from_the_leaving_atom": 88}]}, {"point": "saddle 2", "what": "Between the two ends of its descents, Zr6–O5 breaks.", "unstable_mode_per_cm": "104i", "that_mode_mostly_changes": ["O5–Zr6"], "free_energy_at_25_C_kJ_per_mol": {"ωB97M-V": -55.5, "PBE0-D3(BJ)": -34.7, "r²SCAN-D4": -56.4, "LC-ωPBE-D3(BJ)": -49.0, "ωB97M-V in C-PCM": -121.2}, "energy_without_thermal_terms_by_ωB97M-V_kJ_per_mol": -154.8, "centre": "Zr6", "centre's_charge": 1.81, "centre's_neighbours": [{"atoms": "Zr6–O5", "group": "OH(Zr), which leaves", "length_ang": 3.246, "bond_order": 0.06, "charge": -0.85, "hydrogen_bonds_accepted": 1}, {"atoms": "Zr6–O7", "group": "OH", "length_ang": 2.068, "bond_order": 0.69, "charge": -0.88, "hydrogen_bonds_accepted": 1, "angle_from_the_leaving_atom": 84}, {"atoms": "Zr6–O8", "group": "OH", "length_ang": 1.99, "bond_order": 0.89, "charge": -0.85, "hydrogen_bonds_accepted": 0, "angle_from_the_leaving_atom": 168}, {"atoms": "Zr6–O9", "group": "OH", "length_ang": 2.096, "bond_order": 0.62, "charge": -0.87, "hydrogen_bonds_accepted": 1, "angle_from_the_leaving_atom": 71}, {"atoms": "Zr6–F10", "group": "F", "length_ang": 2.017, "bond_order": 0.62, "charge": -0.61, "hydrogen_bonds_accepted": 0, "angle_from_the_leaving_atom": 68}, {"atoms": "Zr6–O16", "group": "OH", "length_ang": 2.083, "bond_order": 0.63, "charge": -0.88, "hydrogen_bonds_accepted": 1, "angle_from_the_leaving_atom": 83}]}, {"point": "the products' complex", "molecules": "ZrH₈O₆ + ZrH₆O₅F⁻ + 2 H₂O", "free_energy_at_25_C_kJ_per_mol": {"ωB97M-V": -91.2, "PBE0-D3(BJ)": -64.0, "r²SCAN-D4": -87.8, "LC-ωPBE-D3(BJ)": -84.9, "ωB97M-V in C-PCM": -164.4}, "energy_without_thermal_terms_by_ωB97M-V_kJ_per_mol": -174.2, "centre": "Zr6", "centre's_charge": 1.73, "centre's_neighbours": [{"atoms": "Zr6–O5", "group": "OH₂(Zr), which leaves", "length_ang": 4.018, "bond_order": 0, "charge": -0.76, "hydrogen_bonds_accepted": 0}, {"atoms": "Zr6–O7", "group": "OH", "length_ang": 2.03, "bond_order": 0.8, "charge": -0.89, "hydrogen_bonds_accepted": 0}, {"atoms": "Zr6–O8", "group": "OH₂", "length_ang": 2.309, "bond_order": 0.32, "charge": -0.76, "hydrogen_bonds_accepted": 0}, {"atoms": "Zr6–O9", "group": "OH", "length_ang": 2.112, "bond_order": 0.58, "charge": -0.87, "hydrogen_bonds_accepted": 1}, {"atoms": "Zr6–F10", "group": "F", "length_ang": 2.04, "bond_order": 0.58, "charge": -0.64, "hydrogen_bonds_accepted": 0}, {"atoms": "Zr6–O15", "group": "OH", "length_ang": 2.042, "bond_order": 0.78, "charge": -0.9, "hydrogen_bonds_accepted": 0}, {"atoms": "Zr6–O16", "group": "OH", "length_ang": 2.13, "bond_order": 0.56, "charge": -0.9, "hydrogen_bonds_accepted": 1}]}], "barrier": {"at_25_C_kJ_per_mol": {"ωB97M-V": 54.1, "PBE0-D3(BJ)": 46.8, "r²SCAN-D4": 48.0, "LC-ωPBE-D3(BJ)": 54.8, "ωB97M-V in C-PCM": 53.4}, "range_over_the_methods_kJ_per_mol": 8.0, "that_range_as_percent_of_ωB97M-V's_barrier": 15, "by_ωB97M-V_it_runs": "from intermediate 1 to saddle 2", "its_parts_by_ωB97M-V_kJ_per_mol": {"energy_in_a_vacuum": 46.1, "the_continuum": 3.5, "zero_point_energy": 1.5, "thermal_enthalpy": -3.4, "minus_T_times_entropy": 6.5}, "the_same_rise_by_the_structures'_B3LYP-D4_kJ_per_mol": 50.4}, "rates": [{"celsius": 25, "barrier_by_ωB97M-V_kJ_per_mol": 54.1, "log10_of_the_rate_per_second_with_1_mol_per_L_of_etchant": {"ωB97M-V": 3.3, "PBE0-D3(BJ)": 4.6, "r²SCAN-D4": 4.4, "LC-ωPBE-D3(BJ)": 3.2, "ωB97M-V in C-PCM": 3.4}}, {"celsius": 80, "barrier_by_ωB97M-V_kJ_per_mol": 55.4, "log10_of_the_rate_per_second_with_1_mol_per_L_of_etchant": {"ωB97M-V": 4.7, "PBE0-D3(BJ)": 5.8, "r²SCAN-D4": 5.6, "LC-ωPBE-D3(BJ)": 4.6, "ωB97M-V in C-PCM": 4.8}}], "another_path": {"mechanism": "binding first: the metal takes a new group, beside its waters or in place of one, and the bond breaks afterwards", "points": ["the reactants' complex", "saddle 1", "intermediate 1", {"point": "saddle 3", "what": "Between the two ends of its descents, H30 moves from O14 to O5 and H33 moves from O12 to O14.", "unstable_mode_per_cm": "592i", "that_mode_mostly_changes": ["O5–H30", "O14–H30"], "free_energy_at_25_C_kJ_per_mol": {"ωB97M-V": -48.4, "PBE0-D3(BJ)": -31.6, "r²SCAN-D4": -60.0, "LC-ωPBE-D3(BJ)": -44.6, "ωB97M-V in C-PCM": -106.2}, "energy_without_thermal_terms_by_ωB97M-V_kJ_per_mol": -145.2, "centre": "Zr6", "centre's_charge": 1.74, "centre's_neighbours": [{"atoms": "Zr6–O5", "group": "OH(Zr), which leaves", "length_ang": 2.342, "bond_order": 0.29, "charge": -0.78, "hydrogen_bonds_accepted": 1}, {"atoms": "Zr6–O7", "group": "OH", "length_ang": 2.026, "bond_order": 0.82, "charge": -0.88, "hydrogen_bonds_accepted": 0, "angle_from_the_leaving_atom": 171}, {"atoms": "Zr6–O8", "group": "OH", "length_ang": 2.117, "bond_order": 0.57, "charge": -0.87, "hydrogen_bonds_accepted": 1, "angle_from_the_leaving_atom": 83}, {"atoms": "Zr6–O9", "group": "OH", "length_ang": 2.1, "bond_order": 0.62, "charge": -0.88, "hydrogen_bonds_accepted": 1, "angle_from_the_leaving_atom": 94}, {"atoms": "Zr6–F10", "group": "F", "length_ang": 2.067, "bond_order": 0.53, "charge": -0.61, "hydrogen_bonds_accepted": 1, "angle_from_the_leaving_atom": 82}, {"atoms": "Zr6–O16", "group": "OH", "length_ang": 2.05, "bond_order": 0.75, "charge": -0.91, "hydrogen_bonds_accepted": 0, "angle_from_the_leaving_atom": 82}], "other_changing_bonds": [{"atoms": "O5–H30", "length_ang": 1.273, "bond_order": 0.36}, {"atoms": "O12–H33", "length_ang": 1.519, "bond_order": 0.2}, {"atoms": "O14–H30", "length_ang": 1.161, "bond_order": 0.47}, {"atoms": "O14–H33", "length_ang": 1.034, "bond_order": 0.64}]}, {"point": "intermediate 2", "what": "an intermediate with the bond whole, and a new group other than water on the metal", "molecules": "Zr₂H₁₂O₁₀F⁻ + 3 H₂O", "free_energy_at_25_C_kJ_per_mol": {"ωB97M-V": -65.5, "PBE0-D3(BJ)": -40.5, "r²SCAN-D4": -67.7, "LC-ωPBE-D3(BJ)": -57.7, "ωB97M-V in C-PCM": -120.5}, "energy_without_thermal_terms_by_ωB97M-V_kJ_per_mol": -166.3, "centre": "Zr6", "centre's_charge": 1.74, "centre's_neighbours": [{"atoms": "Zr6–O5", "group": "OH₂(Zr), which leaves", "length_ang": 2.41, "bond_order": 0.23, "charge": -0.69, "hydrogen_bonds_accepted": 0}, {"atoms": "Zr6–O7", "group": "OH", "length_ang": 2.018, "bond_order": 0.83, "charge": -0.87, "hydrogen_bonds_accepted": 0, "angle_from_the_leaving_atom": 174}, {"atoms": "Zr6–O8", "group": "OH", "length_ang": 2.082, "bond_order": 0.65, "charge": -0.88, "hydrogen_bonds_accepted": 1, "angle_from_the_leaving_atom": 82}, {"atoms": "Zr6–O9", "group": "OH", "length_ang": 2.12, "bond_order": 0.58, "charge": -0.88, "hydrogen_bonds_accepted": 1, "angle_from_the_leaving_atom": 91}, {"atoms": "Zr6–F10", "group": "F", "length_ang": 2.066, "bond_order": 0.53, "charge": -0.62, "hydrogen_bonds_accepted": 1, "angle_from_the_leaving_atom": 77}, {"atoms": "Zr6–O16", "group": "OH", "length_ang": 2.044, "bond_order": 0.77, "charge": -0.91, "hydrogen_bonds_accepted": 0, "angle_from_the_leaving_atom": 81}]}, {"point": "saddle 4", "what": "Between the two ends of its descents, Zr6–O5 breaks.", "unstable_mode_per_cm": "86i", "that_mode_mostly_changes": ["O5–Zr6"], "free_energy_at_25_C_kJ_per_mol": {"ωB97M-V": -52.0, "PBE0-D3(BJ)": -31.3, "r²SCAN-D4": -54.1, "LC-ωPBE-D3(BJ)": -43.2, "ωB97M-V in C-PCM": -112.3}, "energy_without_thermal_terms_by_ωB97M-V_kJ_per_mol": -154.4, "centre": "Zr6", "centre's_charge": 1.79, "centre's_neighbours": [{"atoms": "Zr6–O5", "group": "OH₂(Zr), which leaves", "length_ang": 2.834, "bond_order": 0.09, "charge": -0.71, "hydrogen_bonds_accepted": 0}, {"atoms": "Zr6–O7", "group": "OH", "length_ang": 1.994, "bond_order": 0.88, "charge": -0.85, "hydrogen_bonds_accepted": 0, "angle_from_the_leaving_atom": 171}, {"atoms": "Zr6–O8", "group": "OH", "length_ang": 2.077, "bond_order": 0.65, "charge": -0.87, "hydrogen_bonds_accepted": 1, "angle_from_the_leaving_atom": 80}, {"atoms": "Zr6–O9", "group": "OH", "length_ang": 2.076, "bond_order": 0.66, "charge": -0.91, "hydrogen_bonds_accepted": 1, "angle_from_the_leaving_atom": 63}, {"atoms": "Zr6–F10", "group": "F", "length_ang": 2.052, "bond_order": 0.56, "charge": -0.6, "hydrogen_bonds_accepted": 1, "angle_from_the_leaving_atom": 85}, {"atoms": "Zr6–O16", "group": "OH", "length_ang": 2.065, "bond_order": 0.69, "charge": -0.87, "hydrogen_bonds_accepted": 1, "angle_from_the_leaving_atom": 81}]}, "the products' complex"], "barrier_at_25_C_kJ_per_mol": {"ωB97M-V": 61.2, "PBE0-D3(BJ)": 50.2, "r²SCAN-D4": 50.3, "LC-ωPBE-D3(BJ)": 60.7, "ωB97M-V in C-PCM": 68.4}}, "other_minima": [{"point": "intermediate 3", "what": "an intermediate with the bond whole, and a new group other than water on the metal", "molecules": "Zr₂H₁₂O₁₀F⁻ + 3 H₂O", "free_energy_at_25_C_kJ_per_mol": {"ωB97M-V": -96.5, "PBE0-D3(BJ)": -72.6, "r²SCAN-D4": -95.6, "LC-ωPBE-D3(BJ)": -88.2, "ωB97M-V in C-PCM": -171.4}, "energy_without_thermal_terms_by_ωB97M-V_kJ_per_mol": -198.8, "centre": "Zr6", "centre's_charge": 1.72, "centre's_neighbours": [{"atoms": "Zr6–O5", "group": "O(Zr), which leaves", "length_ang": 1.988, "bond_order": 0.84, "charge": -0.86, "hydrogen_bonds_accepted": 0}, {"atoms": "Zr6–O7", "group": "OH₂", "length_ang": 2.356, "bond_order": 0.28, "charge": -0.74, "hydrogen_bonds_accepted": 0, "angle_from_the_leaving_atom": 85}, {"atoms": "Zr6–O8", "group": "OH", "length_ang": 2.093, "bond_order": 0.65, "charge": -0.89, "hydrogen_bonds_accepted": 1, "angle_from_the_leaving_atom": 90}, {"atoms": "Zr6–O9", "group": "OH", "length_ang": 2.068, "bond_order": 0.69, "charge": -0.86, "hydrogen_bonds_accepted": 1, "angle_from_the_leaving_atom": 90}, {"atoms": "Zr6–F10", "group": "F", "length_ang": 2.067, "bond_order": 0.55, "charge": -0.65, "hydrogen_bonds_accepted": 0, "angle_from_the_leaving_atom": 170}, {"atoms": "Zr6–O16", "group": "OH", "length_ang": 2.129, "bond_order": 0.56, "charge": -0.89, "hydrogen_bonds_accepted": 1, "angle_from_the_leaving_atom": 93}]}], "ways_into_side_wells": [{"from": "intermediate 1", "to": "intermediate 3", "point": "saddle 5", "what": "Between the two ends of its descents, H27 moves from O5 to O14 and H29 moves from O14 to O3.", "unstable_mode_per_cm": "238i", "that_mode_mostly_changes": ["O14–H27", "O5–H27"], "free_energy_at_25_C_kJ_per_mol": {"ωB97M-V": -67.5, "PBE0-D3(BJ)": -46.8, "r²SCAN-D4": -74.3, "LC-ωPBE-D3(BJ)": -64.3, "ωB97M-V in C-PCM": -127.8}, "energy_without_thermal_terms_by_ωB97M-V_kJ_per_mol": -164.5, "centre": "Zr6", "centre's_charge": 1.76, "centre's_neighbours": [{"atoms": "Zr6–O5", "group": "OH(Zr), which leaves", "length_ang": 2.104, "bond_order": 0.56, "charge": -0.84, "hydrogen_bonds_accepted": 0}, {"atoms": "Zr6–O7", "group": "OH", "length_ang": 2.095, "bond_order": 0.62, "charge": -0.87, "hydrogen_bonds_accepted": 2, "angle_from_the_leaving_atom": 87}, {"atoms": "Zr6–O8", "group": "OH₂", "length_ang": 2.353, "bond_order": 0.28, "charge": -0.74, "hydrogen_bonds_accepted": 0, "angle_from_the_leaving_atom": 85}, {"atoms": "Zr6–O9", "group": "OH", "length_ang": 2.103, "bond_order": 0.62, "charge": -0.86, "hydrogen_bonds_accepted": 1, "angle_from_the_leaving_atom": 90}, {"atoms": "Zr6–F10", "group": "F", "length_ang": 2.029, "bond_order": 0.62, "charge": -0.62, "hydrogen_bonds_accepted": 0, "angle_from_the_leaving_atom": 165}, {"atoms": "Zr6–O16", "group": "OH", "length_ang": 2.016, "bond_order": 0.83, "charge": -0.89, "hydrogen_bonds_accepted": 0, "angle_from_the_leaving_atom": 96}], "other_changing_bonds": [{"atoms": "O3–H29", "length_ang": 1.033, "bond_order": 0.64}, {"atoms": "O5–H27", "length_ang": 1.099, "bond_order": 0.53}, {"atoms": "O14–H27", "length_ang": 1.377, "bond_order": 0.3}, {"atoms": "O14–H29", "length_ang": 1.538, "bond_order": 0.2}]}], "net_reaction": {"about": "That bond's reaction with the neutral reagent, between separate molecules in the continuum with no explicit water, each at 1 mol/L but for water, which is pure. Against eight measured equilibria, ωB97M-V's net reactions are 28 kJ/mol (109%) too favourable for the four in which HF replaces a borate's OH, and 6 (47%) off on average for the rest. Against the NBS tables (Wagman et al., J. Phys. Chem. Ref. Data 11, Suppl. 2, 1982), ωB97M-V in SMD hydrates a lone HF 14 kJ/mol (43%) too weakly, and a water 4 kJ/mol (16%) too strongly, which by itself makes the side with HF too high.", "smiles": "F + [OH][Zr]([OH])([OH])[O][Zr]([OH])([OH])[OH] >> [OH][Zr]([OH])([OH])[F] + [OH][Zr]([OH])([OH])[OH]", "free_energy_at_25_C_kJ_per_mol": {"ωB97M-V": -51.7, "PBE0-D3(BJ)": -47.3, "r²SCAN-D4": -50.2, "LC-ωPBE-D3(BJ)": -54.2, "CCSD(T)": -39.8, "ωB97M-V in C-PCM": -50.4}, "energy_without_thermal_terms_by_ωB97M-V_kJ_per_mol": -27.8}, "other_saddles_or_held_points": {"about": "These are the structures' own B3LYP-D4 energies, with no thermal terms, above the reactants' complex. None is on the paths above.", "list": [{"between": ["the reactants' complex", "intermediate 3"], "is_a_saddle": true, "energy_kJ_per_mol": 41.9, "changing_bonds_ang": ["Zr–F 2.72", "Zr–O 2.60"]}]}, "starts_in_the_search": 9851, "series": ["M(OH)₃–OM(OH)₃, in which what changes is the element M", "Zr(OH)₃–OZr(OH)₃ with each etchant"], "structures_ang": {"the separate cluster": ["O -2.193 0.197 0.410", "Zr -0.830 1.626 0.613", "O -0.705 2.315 2.484", "O -1.152 3.175 -0.607", "O 0.803 0.642 0.095", "Zr 1.154 -1.198 -0.498", "O -0.678 -2.026 -0.481", "O 2.355 -2.143 0.782", "O 2.017 -1.304 -2.283", "H -1.859 -0.671 0.086", "H -0.730 1.782 3.292", "H -1.416 3.128 -1.537", "H -1.011 -2.685 -1.108", "H 2.250 -2.194 1.743", "H 1.997 -0.644 -2.992"], "the reactants' complex": ["O 1.466 2.053 -3.076", "Zr 0.677 0.399 -2.174", "O 1.805 -0.943 -3.194", "O -1.083 0.322 -3.236", "O -0.023 -0.856 -0.738", "Zr -0.813 -1.022 1.028", "O -1.707 -0.999 3.276", "O -2.270 -2.406 0.703", "O 0.574 -2.323 1.854", "F 1.520 2.500 0.934", "O 0.531 0.520 2.158", "O -0.328 2.046 -0.826", "O 2.446 0.695 -0.681", "O 2.954 -1.488 0.865", "O -3.337 0.269 -1.633", "O -1.999 0.690 0.779", "H 1.585 2.976 -2.822", "H 1.798 -1.897 -3.036", "H -1.230 0.910 -3.990", "H -1.489 -0.218 3.810", "H -2.969 -2.239 0.054", "H 0.666 -2.497 2.801", "H 0.907 1.339 1.695", "H 1.284 0.096 2.596", "H 2.629 -0.109 -0.127", "H -1.024 1.629 -0.246", "H -2.670 -1.098 3.343", "H 2.226 1.422 -0.033", "H 3.327 -2.212 0.340", "H 2.098 -1.846 1.232", "H -2.949 0.434 -0.744", "H -2.552 0.279 -2.233", "H 0.351 2.375 -0.174", "H -2.399 1.198 1.498"], "saddle 1": ["O -1.902 -2.481 -1.417", "Zr -0.846 -0.806 -1.876", "O -1.100 -1.124 -3.881", "O -2.310 0.616 -1.616", "O -0.370 -0.376 0.224", "Zr 1.394 -0.042 1.412", "O 1.145 -1.730 2.519", "O 1.991 1.443 -0.324", "O 2.766 0.856 2.592", "F -0.471 0.292 3.521", "O -1.558 2.679 -0.060", "O 0.763 0.473 -2.341", "O 0.976 -2.260 -1.645", "O -2.444 -0.419 2.040", "O 0.253 1.955 1.803", "O 2.571 -1.181 0.172", "H -1.645 -3.406 -1.312", "H -0.689 -0.571 -4.560", "H -2.909 0.851 -2.338", "H 0.525 -1.600 3.257", "H -1.843 1.932 -0.657", "H 2.901 1.792 2.793", "H -1.158 3.334 -0.651", "H 1.690 2.355 -0.194", "H 1.624 -1.903 -0.961", "H 1.383 0.250 -3.049", "H -1.191 -0.413 0.774", "H 0.746 -3.155 -1.353", "H -1.731 -0.183 2.704", "H -2.696 -1.331 2.244", "H -0.242 1.610 2.595", "H -0.425 2.197 1.114", "H 1.529 1.108 -1.177", "H 3.272 -0.764 -0.351"], "intermediate 1": ["O 0.954 3.481 -1.019", "Zr 0.769 1.588 -0.348", "O 2.754 1.138 -0.167", "O 0.545 0.726 -2.261", "O 0.169 -0.382 0.359", "Zr -1.354 -1.289 1.580", "O -2.042 -2.422 0.035", "O -2.617 0.323 1.116", "O -0.601 0.300 3.121", "F -2.618 -1.924 3.025", "O 1.722 -1.610 -2.856", "O -1.516 1.938 -0.523", "O 0.420 2.149 1.647", "O 2.630 -1.642 -0.225", "O -1.722 -0.953 -2.373", "O 0.096 -2.509 2.333", "H 0.323 4.185 -1.215", "H 3.306 1.480 0.552", "H 0.520 1.306 -3.036", "H -1.699 -3.302 -0.175", "H -3.024 0.856 1.814", "H -0.188 1.079 2.603", "H 0.997 -2.235 -3.004", "H 1.270 -0.738 -2.674", "H 0.212 3.060 1.894", "H -1.864 1.744 -1.407", "H 0.927 -0.991 0.210", "H 0.088 -0.020 3.724", "H 2.859 -0.684 -0.178", "H 2.377 -1.766 -1.168", "H -1.797 -1.431 -1.517", "H -0.936 -0.369 -2.282", "H -2.014 1.311 0.117", "H 1.055 -2.397 2.297"], "saddle 2": ["O 1.667 2.996 -0.767", "Zr 1.252 0.991 -1.218", "O 3.113 0.641 -1.947", "O 0.312 1.270 -2.978", "O 0.858 -1.032 -0.928", "Zr -0.664 -2.049 1.752", "O -2.247 -2.349 0.457", "O -1.231 -2.868 3.475", "O 1.205 -1.272 2.296", "F 0.283 -3.546 0.788", "O 1.405 3.454 1.826", "O -0.871 1.267 -0.363", "O 1.795 0.870 0.977", "O -2.433 0.421 -2.435", "O -1.357 -2.029 -2.087", "O -1.303 -0.069 1.850", "H 1.453 3.662 -1.437", "H 3.435 -0.225 -2.234", "H -0.648 1.171 -3.092", "H -3.010 -1.753 0.505", "H -2.100 -3.266 3.631", "H 1.975 -1.860 2.302", "H 1.516 3.463 0.832", "H 2.192 3.894 2.178", "H 1.674 1.678 1.525", "H -1.571 1.016 -1.015", "H 1.475 -1.694 -0.591", "H 1.569 0.047 1.527", "H -3.401 0.398 -2.472", "H -2.133 -0.528 -2.372", "H -1.783 -2.255 -1.221", "H -0.475 -1.689 -1.774", "H -1.068 0.758 0.485", "H -0.886 0.488 2.524"], "the products' complex": ["O -2.682 -1.415 2.170", "Zr -2.147 -0.884 0.271", "O -0.991 -0.390 -1.412", "O -0.477 -2.403 0.577", "O -0.646 0.494 1.304", "Zr 3.005 -0.364 -0.137", "O 4.571 -1.230 0.822", "O 1.304 0.777 -1.202", "O 1.793 -2.055 -0.503", "F 3.614 1.558 0.175", "O -2.486 2.840 -1.315", "O -3.395 0.730 0.064", "O -3.279 -2.252 -0.682", "O -0.118 2.843 -0.028", "O 3.886 -0.523 -1.972", "O 1.803 -0.244 1.617", "H -2.211 -1.253 2.998", "H -1.131 -0.889 -2.229", "H -0.332 -2.751 1.469", "H 4.640 -1.405 1.770", "H 0.432 0.270 -1.330", "H 1.013 1.628 -0.807", "H -3.082 3.588 -1.160", "H -2.884 2.075 -0.811", "H -3.091 -3.170 -0.920", "H -3.997 1.005 0.770", "H 0.307 0.159 1.452", "H 1.793 -2.439 -1.391", "H 0.066 3.670 0.441", "H -0.524 1.384 0.894", "H 3.607 -0.330 -2.876", "H 0.451 -2.273 0.141", "H -0.973 2.978 -0.518", "H 2.158 0.272 2.355"], "saddle 3": ["O -1.603 -2.234 2.439", "Zr -1.555 -1.764 0.471", "O -1.297 -0.761 -1.524", "O -0.250 -3.176 -0.142", "O 0.460 -0.547 0.880", "Zr 2.458 -0.330 -0.323", "O 4.247 -0.434 -1.268", "O 1.159 -0.349 -1.995", "O 2.295 1.754 -0.525", "F 2.353 -2.394 -0.301", "O -0.016 2.950 -0.722", "O -2.502 0.157 0.915", "O -3.241 -2.697 -0.114", "O -0.514 1.577 1.512", "O -2.485 1.697 -1.323", "O 3.224 -0.147 1.569", "H -1.875 -1.652 3.162", "H -1.740 0.117 -1.619", "H 0.710 -3.005 -0.216", "H 4.731 -1.245 -1.477", "H 1.225 0.388 -2.618", "H -0.305 -0.600 -1.758", "H 0.906 2.532 -0.729", "H 0.118 3.909 -0.702", "H -3.541 -2.826 -1.025", "H -3.245 0.114 1.535", "H 0.751 -0.928 1.725", "H 2.815 2.285 0.096", "H -0.379 2.212 0.754", "H 0.065 0.614 1.219", "H -2.652 1.264 -0.448", "H -1.657 2.203 -1.184", "H -1.445 1.153 1.361", "H 2.787 0.163 2.373"], "intermediate 2": ["O -2.472 -1.572 1.435", "Zr -1.857 -1.041 -0.466", "O -0.802 0.011 -2.146", "O -0.502 -2.522 -0.627", "O 0.116 -0.085 0.709", "Zr 2.384 0.000 -0.102", "O 4.345 -0.016 -0.580", "O 1.840 1.956 -0.566", "O 1.722 -0.440 -2.067", "F 2.099 -2.020 0.222", "O -0.349 2.654 -1.914", "O -2.674 0.870 -0.148", "O -3.327 -1.795 -1.602", "O -1.031 2.203 1.433", "O -0.240 -1.568 2.897", "O 2.749 0.329 1.882", "H -3.184 -1.081 1.868", "H -0.795 1.005 -2.121", "H 0.441 -2.472 -0.379", "H 5.068 0.028 0.061", "H 1.922 2.612 0.141", "H 1.878 -1.333 -2.408", "H -0.069 3.062 -2.746", "H 0.501 2.439 -1.426", "H -3.301 -2.643 -2.066", "H -2.766 1.470 -0.902", "H 0.131 -0.630 1.548", "H 0.194 -0.221 -2.173", "H -1.320 2.150 2.356", "H -0.174 0.823 1.016", "H -1.135 -1.694 2.473", "H 0.193 -2.434 2.851", "H -1.771 1.788 0.897", "H 2.186 0.166 2.650"], "saddle 4": ["O -1.647 -2.137 2.733", "Zr -1.548 -1.718 0.758", "O -1.315 -0.940 -1.390", "O -0.103 -3.032 0.266", "O 0.313 -0.320 1.023", "Zr 2.595 -0.282 -0.657", "O 4.365 -0.219 -1.574", "O 1.094 -0.209 -2.092", "O 2.911 -0.548 1.378", "F 2.337 -2.314 -0.780", "O -0.020 2.900 -0.912", "O -2.515 0.178 1.000", "O -3.176 -2.770 0.185", "O -0.729 2.064 1.663", "O -2.472 1.543 -1.328", "O 2.331 1.750 -0.399", "H -2.051 -1.590 3.420", "H -1.794 -0.089 -1.544", "H 0.787 -2.862 -0.098", "H 4.880 -1.000 -1.824", "H 0.906 0.662 -2.474", "H -0.365 -0.731 -1.666", "H 0.887 2.497 -0.772", "H 0.133 3.820 -1.172", "H -3.437 -2.942 -0.731", "H -3.351 0.140 1.488", "H 1.116 -0.570 1.540", "H 3.384 -1.335 1.684", "H -0.561 2.519 0.809", "H 0.081 0.610 1.298", "H -2.608 1.165 -0.420", "H -1.636 2.051 -1.251", "H -1.527 1.496 1.491", "H 2.733 2.215 0.350"], "intermediate 3": ["O 0.686 3.637 -1.135", "Zr 0.547 1.626 -0.743", "O 2.571 1.265 -0.812", "O 0.040 0.865 -2.577", "O 0.031 -0.041 0.198", "Zr -1.109 -0.832 1.623", "O -2.242 -1.892 -0.150", "O 0.106 -2.536 1.655", "O -0.200 0.372 3.039", "F -2.409 -1.876 2.844", "O 1.254 -2.955 -0.793", "O -1.657 2.205 -0.364", "O 0.793 2.320 1.502", "O 3.462 -1.255 -0.805", "O -0.713 -1.785 -2.338", "O -2.668 0.588 1.333", "H 0.249 4.429 -0.798", "H 3.237 1.952 -0.950", "H 0.027 1.356 -3.410", "H -2.446 -2.831 -0.020", "H -0.181 -3.354 2.085", "H 0.416 1.665 2.163", "H 0.053 -2.196 -1.863", "H 0.852 -2.832 0.107", "H 0.478 3.198 1.762", "H -1.859 3.124 -0.135", "H 2.039 -2.359 -0.802", "H -0.623 0.595 3.880", "H 3.162 -0.303 -0.828", "H 3.980 -1.376 -1.614", "H -1.721 -1.843 -1.008", "H -0.453 -0.840 -2.475", "H -2.136 1.603 0.317", "H -3.566 0.307 1.110"], "saddle 5": ["O 1.695 3.495 -0.848", "Zr 0.653 1.803 -0.557", "O 2.765 0.860 -0.483", "O 0.382 1.196 -2.470", "O 0.293 -0.138 0.154", "Zr -1.070 -1.021 1.491", "O -1.677 -2.246 -0.097", "O -2.601 0.530 0.605", "O -0.661 0.483 2.902", "F -2.725 -1.542 2.544", "O 0.645 -3.827 -0.260", "O -1.255 2.560 -0.351", "O 0.846 2.176 1.693", "O 2.060 -1.559 -0.819", "O -1.209 -1.137 -2.625", "O 0.226 -2.349 2.280", "H 2.608 3.774 -0.700", "H 3.434 1.203 -1.095", "H 0.516 1.700 -3.284", "H -2.542 -2.676 -0.141", "H -3.278 0.837 1.227", "H 0.248 1.559 2.253", "H -0.246 -3.409 -0.275", "H 1.243 -3.059 -0.460", "H 0.740 3.076 2.034", "H -1.717 2.904 -1.129", "H 1.014 -0.844 -0.282", "H -1.337 0.905 3.449", "H 2.664 -0.154 -0.655", "H 1.901 -1.594 -1.774", "H -0.655 -0.331 -2.536", "H -1.339 -1.481 -1.710", "H -2.155 1.358 0.240", "H 0.535 -3.051 1.677"]}, "run_times": ["search by a learned potential (OrbMol-v2) plus a model of solvation (34 atoms): 804 s on 32 vCPUs (Intel Xeon).", "convergence of saddles, with the descents to their ends, by B3LYP-D4 in C-PCM water, in PySCF, 8 runs (34 atoms): 959 to 2,783 s each on 16 vCPUs (AMD EPYC, Intel Xeon).", "relaxation of the lowest candidates by B3LYP-D4 in C-PCM water, in PySCF, 7 runs (34 atoms): 363 to 1,493 s each on 16 vCPUs (AMD EPYC, Intel Xeon).", "search by a learned potential (OrbMol-v2) plus a model of solvation, 5 runs (15 to 34 atoms): 187 to 1,997 s each on 16 vCPUs (AMD EPYC).", "vibrations by B3LYP-D4 in C-PCM water, in PySCF, 10 runs (34 atoms): 1,370 to 2,931 s each on 32 vCPUs (AMD EPYC, Intel Xeon).", "def2-TZVPD single points in PySCF, in four functionals in SMD water, and in ωB97M-V also in C-PCM and a vacuum, 13 runs (34 atoms): 1,367 to 2,416 s each on 8 vCPUs (AMD EPYC, Intel Xeon).", "relaxation of the lowest candidates by B3LYP-D4 in C-PCM water, in PySCF (15 atoms): 233 s on 8 vCPUs (AMD EPYC).", "vibrations by B3LYP-D4 in C-PCM water, in PySCF, 2 runs (15 to 19 atoms): 340 to 385 s each on 16 vCPUs (AMD EPYC).", "relaxation of the lowest candidates by B3LYP-D4 in C-PCM water, in PySCF, 4 runs (2 to 19 atoms): 12 to 289 s each on 4 vCPUs (AMD EPYC).", "search by a learned potential (OrbMol-v2) plus a model of solvation, 3 runs (2 to 9 atoms): 11 to 240 s each on 4 vCPUs (AMD EPYC).", "vibrations by B3LYP-D4 in C-PCM water, in PySCF, 3 runs (2 to 9 atoms): 7 to 133 s each on 4 vCPUs (AMD EPYC).", "def2-TZVPD single points in PySCF, in four functionals in SMD water, and in ωB97M-V also in C-PCM and a vacuum, 5 runs (2 to 19 atoms): 11 to 511 s each on 4 vCPUs (AMD EPYC)."]}